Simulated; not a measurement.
{"formula": "KCrF3", "space_group": "C2/m", "property": "orbital make-up of the electronic states", "method": {"name": "r²SCAN+U (U = 1 eV on Cr), with Löwdin's projections of the states", "program": "our DFT code", "known_error": "In our tests on eleven compounds of Cr to Ni, VASP's U, which acts on other orbitals than our DFT code's, gave the d states 1 to 9 points more of the valence edge, in one made the lowest empty state another band's, and moved the d states' centre up by up to 0.4 eV and the anion's p down by up to 0.6 in the five where those were compared, while another choice of orbitals often changes a share by 10 to 60% of itself."}, "notes": ["Our DFT code projects the states on free atoms' orbitals, made orthogonal by Löwdin's method, and our own script averages over energy, so counts and shares are approximate.", "A shell's centre is the mean energy of the middle 80% of its filled states, over all its element's atoms, and its marks are the means around their 10% and 90% points. Its count includes its share of the bonds, so a formally empty shell has one too.", "What a shell has below the lowest energy that is counted, as in the 2s bands of N, O and F, is left out, so its count can be short.", "Energies are from the valence-band top, and states are counted down to −12 eV, or −17 for K 3p. A shell may have gaps between its marks, so its centre is a mean and needn't be a level. Weight in a distant band can pull a mark far out, and the centre too.", "The U lowers the filled states of the shell that it acts on and raises the empty ones, so these figures depend on its size.", "The shares of the highest filled and the lowest empty state are means over any states that are degenerate with them. Those within 0.3 eV can differ, since a flatter band nearby can outweigh that state.", "The rest of the states lies in shells that aren't named, such as most elements' outer s, or in no orbital, as between the atoms. Most metals' empty p shells aren't projected on, so their neighbours' counts and shares take in part of that weight.", "The remaining notes are on the crystal's structure and ground state.", "In our tests on five chlorides and bromides, the gap in r²SCAN with a U was up to 1.5 eV too narrow. We have tested no fluoride, whose gap may be several eV too narrow.", "r²SCAN+U can choose the wrong magnetic order, or give one to a crystal that really has none."], "caution": "The crystal's structure or ground state is in some doubt; see the notes after the results.", "structure": {"cell": {"a": 7.893, "b": 8.657, "c": 5.813, "beta": 132.88}, "sites": [["K", "4g", 0, 0.2477, 0], ["Cr", "2c", 0, 0, 0.5], ["Cr", "2d", 0, 0.5, 0.5], ["F", "4h", 0, 0.2278, 0.5], ["F", "4i", 0.2071, 0, 0.4138], ["F", "4i", 0.3127, 0, 0.0447]], "relaxed_in": "r²SCAN+U (U = 1 eV on Cr)", "starting_structure": "a measured one from the Crystallography Open Database"}, "values": {"filled_shells": {"K 3p": {"electrons_per_atom": 6.0, "centre_eV": -14.41, "lower_mark_eV": -14.5, "upper_mark_eV": -14.3}, "Cr 3d": {"electrons_per_atom": 4.3, "centre_eV": -1.91, "lower_mark_eV": -6.8, "upper_mark_eV": -0.3}, "F 2p": {"electrons_per_atom": 5.7, "centre_eV": -6.22, "lower_mark_eV": -7.4, "upper_mark_eV": -5.3}}, "shares_within_0.3_eV_of_the_valence_band_top_percent": {"Cr 3d": 81, "F 2p": 11, "the rest": 8}, "shares_within_0.3_eV_of_the_conduction_band_bottom_percent": {"Cr 3d": 81, "F 2p": 12, "the rest": 8}, "shares_of_the_highest_filled_state_percent": {"Cr 3d": 78, "F 2p": 12, "the rest": 9}, "shares_of_the_lowest_empty_state_percent": {"Cr 3d": 83, "F 2p": 8, "the rest": 9}}, "ground_state": {"method": "r²SCAN+U", "program": "our DFT code", "energy_above_hull_meV_per_atom": 43, "magnetic_order": "antiferromagnetic"}, "notes_on_the_results": {"notes": ["The highest energy at which K 3p holds most of the states is −14.28 eV, and the next band begins 5.90 eV above that.", "The remaining notes are on the crystal's structure and ground state.", "The lowest calculated mixture of competing phases rests on the fitted energy of Cr, with which that metal's compounds are usually off by 0.1 eV for each of its atoms, and seldom by over 0.3. Alloys and other metal-rich compounds of Cr are left out in r²SCAN+U, and one of them might lower the mixture.", "The electrons with a U may settle in several states, and this is the lowest that a search found in this cell."]}, "run_times": {"this_property": ["Our DFT code, r²SCAN+U single point with density of states (20 atoms, 4×4×4 k-mesh, 567-point k-mesh for the density of states, spin-polarised): 75 s on 16 vCPUs (AMD EPYC)."]}}